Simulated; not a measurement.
{"series": "Capture at the levels of v_O in θ-Al₂O₃", "what_changes": "the charge", "about": "These values are gathered from the members' own records, and the series may have further members that aren't given here. A pair of members is compared in the methods that have both. The methods disagree on it if two put it in opposite orders, each by more than any stated margin, and it's otherwise too close to tell if one is within that margin. Signs are counted likewise. A percentage is null where the mean size is within the margin. Agreement between methods doesn't show that they're right.", "quantities": [{"quantity": "the level above the valence band, in eV", "methods_and_checks": ["DFT, in supercells of 120 to 224 sites, with the screened hybrid HSE06, r²SCAN with 1/ε∞ of exact exchange (DD-r²SCAN), the middle-range hybrid HISS and plain r²SCAN. Each has its own band edges and its own curves, along the line between the two charges' minima. A small v is a vacancy. HSE06's levels passed their lab check, missing 55 measured ones, mostly in Si, Ge and GaN, by 0.13 eV on average (10% of the gap), while HISS's and r²SCAN's failed it. HSE06's differences within a host missed by 0.14 eV, nearly their own mean size, its only three in oxides were about 0.4 eV too shallow, and no gate oxide or silicon nitride was checked."], "members": [{"member": "(+2/+1)", "note": "It lies on site 1 of O's 3 kinds (3 Al at a mean 1.83 Å in the crystal). +1 is never the stable charge. Its own record has further notes.", "HSE06": 3.64, "DD-r²SCAN": 4.75, "HISS": 4.36, "r²SCAN": 2.64}, {"member": "(0/-1)", "note": "It lies on site 3 of O's 3 kinds (3 Al at a mean 1.79 Å in the crystal). It's outside the gap in r²SCAN.", "HSE06": 6.51, "DD-r²SCAN": 7.74, "HISS": 7.32, "r²SCAN": 5.63}], "agreement": {"margin": 0.03, "all methods": {"on_each_member's_sign": {"disagree": 0}, "on_each_pair's_order": {"disagree": 0}}, "DD-r²SCAN against HSE06": {"on_each_member's_sign": {"disagree": 0}, "on_each_pair's_order": {"disagree": 0}, "mean_difference": 1.17, "mean_absolute_difference_as_percent_of_the_mean_size": 23.1, "mean_absolute_difference_in_changes_between_members_as_percent_of_their_mean_size": 4.2}, "HISS against HSE06": {"on_each_member's_sign": {"disagree": 0}, "on_each_pair's_order": {"disagree": 0}, "mean_difference": 0.765, "mean_absolute_difference_as_percent_of_the_mean_size": 15.1, "mean_absolute_difference_in_changes_between_members_as_percent_of_their_mean_size": 3.1}, "r²SCAN against HSE06": {"on_each_member's_sign": {"disagree": 0}, "on_each_pair's_order": {"disagree": 0}, "mean_difference": -0.94, "mean_absolute_difference_as_percent_of_the_mean_size": 18.5, "mean_absolute_difference_in_changes_between_members_as_percent_of_their_mean_size": 4.2}}}, {"quantity": "the mean of the two charges' relaxation energies, in eV", "methods_and_checks": ["DFT, in supercells of 120 to 224 sites, with the screened hybrid HSE06, r²SCAN with 1/ε∞ of exact exchange (DD-r²SCAN), the middle-range hybrid HISS and plain r²SCAN. Each has its own band edges and its own curves, along the line between the two charges' minima. A small v is a vacancy. These missed their lab check: 20 in HSE06, mostly in GaN, were too large by 0.17 eV on average (53% of their mean), as an offset and not a factor, though changes within a host were good to 28%."], "members": [{"member": "(+2/+1)", "note": "It lies on site 1 of O's 3 kinds (3 Al at a mean 1.83 Å in the crystal). +1 is never the stable charge. Its own record has further notes.", "HSE06": 2.36, "DD-r²SCAN": 2.46, "HISS": 2.49, "r²SCAN": 2.31}, {"member": "(0/-1)", "note": "It lies on site 3 of O's 3 kinds (3 Al at a mean 1.79 Å in the crystal). HSE06's and r²SCAN's rest on an extended curve.", "HSE06": 1.17, "DD-r²SCAN": 1.3, "HISS": 1.31, "r²SCAN": 1.16}], "agreement": {"margin": 0.03, "all methods": {"on_each_member's_sign": {"disagree": 0}, "on_each_pair's_order": {"disagree": 0}}, "DD-r²SCAN against HSE06": {"on_each_member's_sign": {"disagree": 0}, "on_each_pair's_order": {"disagree": 0}, "mean_difference": 0.115, "mean_absolute_difference_as_percent_of_the_mean_size": 6.5, "mean_absolute_difference_in_changes_between_members_as_percent_of_their_mean_size": 2.5}, "HISS against HSE06": {"on_each_member's_sign": {"disagree": 0}, "on_each_pair's_order": {"disagree": 0}, "mean_difference": 0.135, "mean_absolute_difference_as_percent_of_the_mean_size": 7.6, "mean_absolute_difference_in_changes_between_members_as_percent_of_their_mean_size": 0.8}, "r²SCAN against HSE06": {"on_each_member's_sign": {"disagree": 0}, "on_each_pair's_order": {"disagree": 0}, "mean_difference": -0.03, "mean_absolute_difference_as_percent_of_the_mean_size": 1.7, "mean_absolute_difference_in_changes_between_members_as_percent_of_their_mean_size": 3.4}}}, {"quantity": "the classical barrier to capturing an electron, in eV, where the level is in the gap and the curves give one under 2.5", "methods_and_checks": ["DFT, in supercells of 120 to 224 sites, with the screened hybrid HSE06, r²SCAN with 1/ε∞ of exact exchange (DD-r²SCAN), the middle-range hybrid HISS and plain r²SCAN. Each has its own band edges and its own curves, along the line between the two charges' minima. A small v is a vacancy. These missed their lab check: half of 16 in HSE06 were 0.12 to 2.3 eV where the measured activation energy is under 0.09, so a high one doesn't show that the real capture is slow."], "members": [{"member": "(+2/+1)", "note": "It lies on site 1 of O's 3 kinds (3 Al at a mean 1.83 Å in the crystal). +1 is never the stable charge. Its own record has further notes. HSE06's and r²SCAN's rest on an extended curve."}, {"member": "(0/-1)", "note": "It lies on site 3 of O's 3 kinds (3 Al at a mean 1.79 Å in the crystal).", "DD-r²SCAN": 0.03}]}]}